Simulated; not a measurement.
{"formula": "Li3Pb2PaS6", "space_group": "C2/m", "property": "relaxed structure and formation energy", "method": {"name": "r²SCAN", "program": "dft", "known_error": "On compounds of Pa to Cm in our tests, with or without rVV10, it missed over 50 measured formation enthalpies by 0.07 to 0.08 eV per atom and 147 volumes by 2.2% on average. Its competing phases and elements may have used any of our builds. Put on one zero, their energies agreed within 0.13 meV per atom in nine of ten, but about one magnetic run in fifty ended in another state."}, "notes": ["The values with spin–orbit coupling rest on a further run, with no atom moved. All the others leave it out. With Pa to Cm we haven't tested the coupling's effect on the formation energy against measurement, and it can differ much between functionals and between programs.", "The hull is built from a list of measured and predicted phases of these elements, in the same method. Most of those were relaxed by a learned potential and then loosely by DFT, which in a few left the potential's cell as it was.", "In our tests the cohesive energies of Th to Cm missed by up to 1 eV per atom.", "Without spin–orbit coupling, which lowers free atoms of Tl, Pb, Bi and Po, the cohesive energy is too high.", "A label such as Li1 counts that element's sites, in the structure's order.", "The formation energy is relative to bcc Li, fcc Pb, tetragonal Pa and orthorhombic S₈.", "Our list of phases has no other structure of this formula, so none was compared.", "Few compounds of Pa have been made, so a missing competing phase is likelier than usual.", "Protactinium has no stable isotope, so this crystal is radioactive.", "With spin–orbit coupling a gap in r²SCAN is usually too narrow, so it needn't be nearer the real one than the gap without."], "caution": "Some of these results are doubtful; see the notes after them.", "values": {"formation_energy_eV_per_atom": -1.336, "energy_above_hull_meV_per_atom": 15, "cohesive_energy_eV_per_atom": 4.21, "band_gap_eV": 1.56, "gap_is_direct": false, "least_direct_gap_eV": 1.59, "density_g_per_cm3": 5.24, "volume_Å3_per_atom": 22.68, "magnetic_order": "none", "formation_energy_with_spin_orbit_eV_per_atom": -1.298, "band_gap_with_spin_orbit_eV": 1.42, "least_direct_gap_with_spin_orbit_eV": 1.44, "dimensions_of_bonding": 3, "is_polar": false, "nearest_neighbours_Å": {"Li–S": 2.55, "Pa–S": 2.66, "Pb–S": 2.94}, "neighbours": {"Li1": "6 S (4 at 2.77 and 2 at 2.88 Å) [LiS₆ octahedron, angles 83 to 97°]", "Li2": "4 S (2 at 2.55 and 2 at 2.61 Å) [LiS₄, with angles of 92, 93, 98 and 172°]", "Pb": "6 S (2 at 2.94, 2 at 2.95 and 2 at 2.96 Å) [PbS₆ octahedron, angles 80 to 97°]", "Pa": "6 S at 2.66 Å [PaS₆ octahedron]", "S1": "3 Li (2 at 2.55 and 1 at 2.88 Å), 1 Pa at 2.66 Å and 2 Pb at 2.96 Å", "S2": "2 Li at 2.61 and 2.77 Å, 1 Pa at 2.66 Å and 2 Pb at 2.94 and 2.95 Å"}, "shortest_distances_of_other_pairs_Å": {"Li–Li": 3.36, "Li–Pa": 3.68, "Li–Pb": 3.93}, "lowest_mixture_of_other_formulas": [{"formula": "Li3PaS4", "space_group": "P2/c", "share_of_atoms": 0.667, "formation_energy_eV_per_atom": -1.694, "structure_is_from": "Alexandria"}, {"formula": "PbS", "space_group": "Fm-3m", "share_of_atoms": 0.333, "formation_energy_eV_per_atom": -0.666, "structure_is_from": "the Materials Project"}], "energy_above_that_mixture_meV_per_atom": 15}, "structure": {"cell": {"a": 7.004, "b": 12.561, "c": 6.555, "beta": 109.31}, "sites": [["Li", "2a", 0, 0, 0], ["Li", "4g", 0, 0.3662, 0], ["Pb", "4h", 0, 0.1725, 0.5], ["Pa", "2d", 0, 0.5, 0.5], ["S", "4i", 0.2647, 0, 0.7452], ["S", "8j", 0.2276, 0.3515, 0.7568]], "relaxed_in": "r²SCAN", "before_relaxation": {"source": "a calculated one from the Alexandria database", "space_group": "C2/m", "cell": {"a": 7.013, "b": 12.655, "c": 6.552, "beta": 108.83}, "sites": [["Li", "2a", 0, 0, 0], ["Li", "4g", 0, 0.3697, 0], ["Pb", "4h", 0, 0.1732, 0.5], ["Pa", "2d", 0, 0.5, 0.5], ["S", "4i", 0.262, 0, 0.7449], ["S", "8j", 0.225, 0.3524, 0.7567]]}}, "notes_on_the_results": {"notes": ["DFT reaches this structure both by itself and after a learned potential has taken the relaxation's first steps. No distortion of lower symmetry was looked for, except any that an order of spins or orbitals brings, so the crystal may be unstable against one.", "Through its 6 S, Li1 shares edges with 4 Li, 4 Pb and 2 Pa, and corners with 4 Pb and 2 Pa. Through its 4 S, Li2 shares edges with 3 Li and 2 Pa, and corners with 8 Pb. Through its 6 S, Pb shares edges with 2 Li, 3 Pb and 3 Pa, and corners with 10 Li. Through its 6 S, Pa shares edges with 6 Li and 6 Pb, and corners with 2 Li.", "No moments survive from a start with parallel spins.", "The band gap is indirect, from the zone-boundary point k = (0, 1, 0) to the zone-boundary point k = (0, 1, 0.5). The least direct gap lies at the zone-boundary point k = (0, 1, 0). Here k is in the reciprocal axes of the conventional cell.", "Spin–orbit coupling narrows the gap in r²SCAN little, if at all. In our tests on such compounds of Pb, Bi or Po, that gap was typically 20 to 30% narrower than HSE06's, which may itself be too wide."]}, "run_times": {"relaxation_and_ground_state": ["The learned potential PET-MAD, first guess at the structure, which DFT may not use (12 atoms): 12 s on 4 vCPUs (AMD EPYC).", "r²SCAN single point, 4 runs (12 atoms): from 12 s (3×3×3 k-mesh) to 28 s (135 k-points) on 4 vCPUs (Intel Xeon), summing to 89 s.", "r²SCAN relaxation, 2 runs (12 atoms): 20 s (3×3×3 k-mesh, 4 steps) and 32 s (36 k-points, 7 steps) on 4 vCPUs (Intel Xeon).", "r²SCAN single point with band energies (12 atoms, 36 k-points, bands at 66 k-points): 12 s on 16 vCPUs (Intel Xeon).", "r²SCAN single point with band energies (12 atoms, 36 k-points, bands at 10 k-points): 17 s on 4 vCPUs (Intel Xeon).", "r²SCAN+SOC single point with band energies, 2 runs (12 atoms, 3×3×3 k-mesh): 9 s (with a search for the band edges over many further k-points) and 11 s (bands at 10 k-points) on 16 vCPUs (Intel Xeon).", "Together these used 20 vCPU-minutes."]}}